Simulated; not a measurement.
{"formula": "SrMg4Cu2", "space_group": "P4_2/mnm", "property": "plasma frequency and Fermi velocity", "method": {"name": "r²SCAN", "program": "The DFT code and BoltzTraP2 26.3.1", "known_error": "In our tests on 28 metals, its plasma frequencies missed the measured ones by 13% in the median and were mostly too high, most of all in the magnets Fe and FeSn, at 1.7 and 2.6 times the measured."}, "notes": ["BoltzTraP2 interpolated the bands from 1170 irreducible k-points. The sums over the Fermi surface are at 300 K, without spin–orbit coupling. The plasma frequency is Drude's, unscreened. All electrons are taken to have one mean free path λ, which isn't calculated. Correlations that make electrons heavier are left out."], "structure": {"cell": {"a": 8.415, "c": 4.343}, "sites": [["Sr", "2a", 0, 0, 0], ["Mg", "8i", 0.163, 0.5873, 0], ["Cu", "4f", 0.2782, 0.2782, 0]], "relaxed_in": "r²SCAN", "starting_structure": "a calculated one from the Alexandria database"}, "values": {"plasma_frequency_eV": 5.02, "rms_fermi_velocity_1e5_m_per_s": 7.06, "resistivity_times_mean_free_path_1e-16_ohm_m2": 14.8, "lowest_plasma_frequency_eV": 4.69, "highest_plasma_frequency_eV": 5.62, "resistivity_times_mean_free_path_along_best_axis_1e-16_ohm_m2": 12.7, "resistivity_times_mean_free_path_along_worst_axis_1e-16_ohm_m2": 16.1}, "ground_state": {"method": "r²SCAN", "program": "dft", "energy_above_hull_meV_per_atom": 45, "magnetic_order": "none"}, "notes_on_the_results": {"notes": ["The plasma frequency is 4.69 eV in the ab plane and 5.62 along c, with a root mean square of 5.02. On their own k-mesh, these sums have 0.42 states per eV and atom at the Fermi level.", "The resistivity times λ is 16.1 × 10⁻¹⁶ Ω m² in the ab plane and 12.7 along c, with a harmonic mean of 14.8."]}, "run_times": {"this_property": ["r²SCAN single point with band energies, 10 runs (14 atoms, 160 k-points): from 10 s (bands at 36 k-points) to 29 s (bands at 585 k-points) on 16 vCPUs (AMD EPYC), summing to 3.3 min.", "BoltzTraP2, band interpolation and Boltzmann transport, 5 runs (14 atoms, 8 bands): from 5 s (36 irreducible k-points) to 20 s (1,170 irreducible k-points) on 4 vCPUs (AMD EPYC), summing to 52 s.", "Together these used 56 vCPU-minutes."]}}